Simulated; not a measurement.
{"formula": "Zr6FeAs2", "space_group": "P-62m", "property": "relaxed structure and formation energy", "method": {"name": "r²SCAN", "program": "dft", "known_error": "On magnetic metals in our tests, it missed measured formation enthalpies by 0.08 eV per atom and volumes by 2% on average. Its competing phases and elements may have used any of our builds. Put on one zero, their energies agreed within 0.13 meV per atom in nine of ten, but about one magnetic run in fifty ended in another state."}, "notes": ["A learned potential took the relaxation's first steps, and DFT finished it. No distortion of lower symmetry was looked for, except any that an order of spins or orbitals brings, so the crystal may be unstable against one.", "The hull is built from a list of measured and predicted phases of these elements, in the same method. Most of those were relaxed by a learned potential and then loosely by DFT, which in a few left the potential's cell as it was.", "In our tests the cohesive energies of 22 transition metals missed by 0.4 eV per atom on average, and a compound carries its elements' errors in proportion.", "The states at the Fermi level are averaged over about 0.1 eV.", "A label such as Zr1 counts that element's sites, in the structure's order.", "Our list of phases has no other structure of this formula, so none was compared.", "r²SCAN puts the magnetic metals Cr, Fe and Co too low in energy beside many of their compounds, so one that has been made can seem unstable, most of all where that element is among its competing phases. In our tests, the formation energies of CoSb, Co₂P, Zr₂Co, HfCo₂, FeGe, FeSi and Cr₃Si lay about 0.1 to 0.2 eV per atom above measured ones, but those of Pt's alloys with Cr or Fe (CrPt₃, FePt, FePt₃ and Fe₃Pt) lay about as far below.", "r²SCAN can give a metal moments that are too large, or that the real one lacks, and can choose the wrong order."], "values": {"formation_energy_eV_per_atom": -0.714, "energy_above_hull_meV_per_atom": 49, "cohesive_energy_eV_per_atom": 5.66, "band_gap_eV": 0.0, "states_at_fermi_level_per_eV_per_atom": 0.65, "unenhanced_sommerfeld_coefficient_mJ_per_K2_per_mol_of_atoms": 1.52, "density_g_per_cm3": 7.1, "volume_Å3_per_atom": 19.58, "magnetic_order": "antiferromagnetic", "kind_of_order_is_decided_in_this_method": true, "net_moment_μB_per_formula_unit": 0.0, "dimensions_of_bonding": 3, "is_polar": false, "nearest_neighbours_Å": {"Zr–Fe": 2.59, "Zr–As": 2.87}, "neighbours": {"Zr1": "4 As at 2.89 Å, 1 Fe at 3.10 Å and 8 Zr (2 at 3.12, 4 at 3.26 and 2 at 3.65 Å)", "Zr2": "2 Fe at 2.59 Å (90° apart), 2 As at 2.87 Å and 10 Zr (8 at 3.12 to 3.26 and 2 at 3.65 Å)", "Fe": "9 Zr (6 at 2.59 and 3 at 3.10 Å)", "As": "9 Zr (3 at 2.87 and 6 at 2.89 Å)"}, "shortest_distances_of_other_pairs_Å": {"Fe–Fe": 3.65}, "lowest_mixture_of_other_formulas": [{"formula": "Zr3As", "space_group": "P4_2/n", "share_of_atoms": 0.711, "formation_energy_eV_per_atom": -0.834, "structure_is_from": "the Materials Project"}, {"formula": "ZrFe2", "space_group": "Fd-3m", "share_of_atoms": 0.167, "formation_energy_eV_per_atom": -0.199, "structure_is_from": "the Materials Project"}, {"formula": "Zr7As4", "space_group": "C2/m", "share_of_atoms": 0.122, "formation_energy_eV_per_atom": -1.126, "structure_is_from": "the Materials Project"}], "energy_above_that_mixture_meV_per_atom": 49}, "structure": {"cell": {"a": 7.465, "c": 3.651}, "sites": [["Zr", "3f", 0.4153, 0, 0], ["Zr", "3g", 0.7538, 0, 0.5], ["Fe", "1a", 0, 0, 0], ["As", "2d", "1/3", "2/3", 0.5]], "relaxed_in": "r²SCAN", "before_relaxation": {"source": "a calculated one from the Alexandria database", "space_group": "P-62m", "cell": {"a": 7.552, "c": 3.563}, "sites": [["Zr", "3f", 0.4133, 0, 0], ["Zr", "3g", 0.7529, 0, 0.5], ["Fe", "1a", 0, 0, 0], ["As", "2d", "1/3", "2/3", 0.5]]}}, "notes_on_the_results": {"notes": ["Through its 4 As, Zr1 shares edges with 8 Zr, and corners with 16 Zr (Zr–As–Zr 69 to 141°). Through its 2 As, Zr2 shares edges with 2 Zr, and corners with 12 Zr (Zr–As–Zr 69 to 141°). That count leaves out Fe.", "The formation energy is relative to ω-Zr (lower in r²SCAN than its usual form), ferromagnetic bcc Fe and black As (not its usual form).", "The relaxed crystal is itself among the listed phases, one built by analogy with a form of Zr₆CoAs₂."]}, "run_times": {"relaxation_and_ground_state": ["The learned potential PET-OMat, first guess at the structure, which DFT may not use (9 atoms): 8 s on 4 vCPUs (AMD EPYC).", "r²SCAN single point, 13 runs: from 13 s (9 atoms, 63 k-points, spin-polarised) to 68 s (9 atoms, 672 k-points, spin-polarised) on 4 vCPUs (AMD EPYC), summing to 6.5 min.", "r²SCAN single point, 9 runs (spin-polarised): from 17 s (18 atoms, 5×5×5 k-mesh, light settings) to 2.2 min (36 atoms, 144 k-points, light settings) on 16 vCPUs (AMD EPYC), summing to 6.8 min.", "r²SCAN relaxation, 2 runs (spin-polarised): 21 s (9 atoms, 275 k-points, 6 steps) and 40 s (18 atoms, 112 k-points, 4 steps) on 16 vCPUs (AMD EPYC).", "r²SCAN single point with band energies (18 atoms, 336 k-points, bands at 150 k-points, spin-polarised): 2.2 min on 16 vCPUs (AMD EPYC).", "Together these used 3.1 vCPU-hours."]}}